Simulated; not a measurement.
{"formula": "TiMnFeSb", "space_group": "F-43m", "property": "Bader charges", "method": {"name": "r²SCAN, with Bader's analysis of the density", "program": "our DFT code", "known_error": "In our tests on over 100 crystals, our DFT code's and VASP's mean charges of an element differed by 0.01 e in the median, and by about 0.3 e at most, in perchlorates, where our DFT code's match a calculation with all the electrons."}, "notes": ["A Bader charge is not an oxidation state: in a salt it's usually smaller, and in an alloy it also counts how the atoms share the space.", "Our own script averages the atoms' charges, and gives any maximum of the density on a bond between two like atoms of a non-metal or metalloid to those atoms.", "Electrons between the atoms, as in an electride, count as an atom's unless the density has a maximum there.", "The values leave out spin–orbit coupling.", "The remaining notes are on the crystal's structure and ground state.", "r²SCAN puts the magnetic metals Cr, Fe and Co too low in energy beside many of their compounds, so one that has been made can seem unstable, most of all where that element is among its competing phases.", "r²SCAN can give a metal moments that are too large, or that the real one lacks, and can choose the wrong order."], "structure": {"cell": {"a": 6.253}, "sites": [["Ti", "4a", 0, 0, 0], ["Mn", "4c", 0.25, 0.25, 0.25], ["Fe", "4d", 0.75, 0.75, 0.75], ["Sb", "4b", 0.5, 0.5, 0.5]], "relaxed_in": "r²SCAN", "starting_structure": "a calculated one from the Open Quantum Materials Database"}, "values": {"mean_charges_e": {"Ti": 1.09, "Mn": -0.02, "Fe": -0.26, "Sb": -0.81}, "mean_basin_volumes_Å3": {"Ti": 11.1, "Mn": 13.7, "Fe": 14.1, "Sb": 22.2}}, "ground_state": {"method": "r²SCAN", "program": "our DFT code", "energy_above_hull_meV_per_atom": 170, "magnetic_order": "ferrimagnetic"}, "run_times": {"this_property": ["Our DFT code, r²SCAN single point with Bader charges (4 atoms, 15×15×15 k-mesh, spin-polarised): 55 s on 4 vCPUs (AMD EPYC)."]}}